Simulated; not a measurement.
{"formula": "Fe2Ni", "space_group": "Cmcm", "property": "Bader charges", "method": {"name": "r²SCAN, with Bader's analysis of the density", "program": "our DFT code", "known_error": "In our tests on over 100 crystals, our DFT code's and VASP's mean charges of an element differed by 0.01 e in the median, and by about 0.3 e at most, in perchlorates, where our DFT code's match a calculation with all the electrons."}, "notes": ["Sites are numbered by element in the order of the structure's list, and are given only where an element's atoms differ by 0.05 e or more.", "A Bader charge is not an oxidation state: in a salt it's usually smaller, and in an alloy it also counts how the atoms share the space.", "Our own script averages the atoms' charges, and gives any maximum of the density on a bond between two like atoms of a non-metal or metalloid to those atoms.", "Electrons between the atoms, as in an electride, count as an atom's unless the density has a maximum there.", "The remaining notes are on the crystal's structure and ground state.", "r²SCAN puts the magnetic metals Cr, Fe and Co too low in energy beside many of their compounds, so one that has been made can seem unstable, most of all where that element is among its competing phases.", "r²SCAN can give a metal moments that are too large, or that the real one lacks, and can choose the wrong order."], "caution": "The crystal's structure or ground state is in some doubt; see the notes after the results.", "structure": {"cell": {"a": 3.228, "b": 11.513, "c": 3.736}, "sites": [["Fe", "4c", 0, 0.0829, 0.25], ["Fe", "4c", 0, 0.7511, 0.25], ["Ni", "4c", 0, 0.4214, 0.25]], "relaxed_in": "r²SCAN", "starting_structure": "a calculated one from the Alexandria database"}, "values": {"mean_charges_e": {"Fe": 0.2, "Ni": -0.41}, "charges_of_unlike_sites_e": {"Fe1": 0.28, "Fe2": 0.12}, "mean_basin_volumes_Å3": {"Fe": 11.3, "Ni": 12.2}}, "ground_state": {"method": "r²SCAN", "program": "our DFT code", "energy_above_hull_meV_per_atom": 37, "magnetic_order": "ferromagnetic"}, "notes_on_the_results": {"notes": ["The remaining notes are on the crystal's structure and ground state.", "Learned potentials relaxed some other structures of this formula and put them higher, and DFT didn't calculate them, so one may still be lower."]}, "run_times": {"this_property": ["Our DFT code, r²SCAN single point with Bader charges (6 atoms, 1,200 k-points, spin-polarised): 85 s on 4 vCPUs (AMD EPYC)."]}}